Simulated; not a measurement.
{"formula": "Tl3Fe2S4", "space_group": "Pnma", "property": "a calculation that gave no result", "of": {"calculation": "magnetocrystalline anisotropy", "settings": {"functional": "r2SCAN", "self-consistent": false}}, "method": {"name": "magnetocrystalline anisotropy, for the crystal as relaxed in r²SCAN", "program": "dft"}, "notes": ["The remaining notes are on the crystal's structure and ground state.", "r²SCAN can choose the wrong magnetic order, or give one to a crystal that really has none."], "caution": "The crystal's structure or ground state is in some doubt; see the notes after the results.", "structure": {"cell": {"a": 7.501, "b": 10.728, "c": 11.252}, "sites": [["Tl", "4c", 0.0948, 0.25, 0.2235], ["Tl", "8d", 0.0376, 0.0799, 0.8627], ["Fe", "8d", 0.0314, 0.1269, 0.5306], ["S", "4c", 0.2655, 0.25, 0.4693], ["S", "4c", 0.3747, 0.25, 0.8349], ["S", "8d", 0.1332, 0.5504, 0.6209]], "relaxed_in": "r²SCAN", "starting_structure": "a measured one from the Crystallography Open Database"}, "ground_state": {"method": "r²SCAN", "program": "dft", "energy_above_hull_meV_per_atom": 0, "magnetic_order": "antiferromagnetic"}, "notes_on_the_results": {"notes": ["The anisotropy is not settled, since the spins' response to spin–orbit coupling comes out unstable. An unstable response may be the method's fault, or the calculated collinear order may be no minimum.", "The remaining notes are on the crystal's structure and ground state.", "Without a U, the gap in r²SCAN of a compound with moments on an open d shell can be several times too narrow."]}, "run_times": {"this_calculation": ["r²SCAN single point with force-theorem magnetic anisotropy, stopped by an error, 3 runs (36 atoms, 12 k-points, spin-polarised): 6.5 to 9.3 min each on 16 vCPUs (AMD EPYC), summing to 23 min."]}}